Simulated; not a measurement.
{"formula": "K2Ni3Se4", "space_group": "Fddd", "property": "orbital make-up of the electronic states", "method": {"name": "r²SCAN, with Löwdin's projections of the states", "program": "our DFT code", "known_error": "In our tests on 61 crystals, our DFT code and VASP agreed within 0.05 eV on a centre and 1 point on a share nine times in ten, but another choice of orbitals often changes a share by 10 to 60% of itself, and typically moves a centre by 0.1 eV, or by 0.3 for an early metal's d and 0.7 for a metal's p."}, "notes": ["Our DFT code projects the states on free atoms' orbitals, made orthogonal by Löwdin's method, and our own script averages over energy, so counts and shares are approximate.", "A shell's centre is the mean energy of the middle 80% of its filled states, over all its element's atoms, and its marks are the means around their 10% and 90% points. Its count includes its share of the bonds, so a formally empty shell has one too.", "Energies are from the valence-band top, and states are counted down to −12 eV, or −17 for K 3p and Se 4p. A shell may have gaps between its marks, so its centre is a mean and needn't be a level. Weight in a distant band can pull a mark far out, and the centre too.", "The shares of the highest filled and the lowest empty state are means over any states that are degenerate with them. Those within 0.3 eV can differ, since a flatter band nearby can outweigh that state.", "The rest of the states lies in shells that aren't named, such as most elements' outer s, or in no orbital, as between the atoms. Most metals' empty p shells aren't projected on, so their neighbours' counts and shares take in part of that weight.", "These states are calculated without spin–orbit coupling, which would split Se 4p."], "values": {"filled_shells": {"K 3p": {"electrons_per_atom": 6.0, "centre_eV": -14.74, "lower_mark_eV": -14.9, "upper_mark_eV": -14.5}, "Ni 3d": {"electrons_per_atom": 8.8, "centre_eV": -1.6, "lower_mark_eV": -3.8, "upper_mark_eV": -0.5}, "Se 4p": {"electrons_per_atom": 4.7, "centre_eV": -3.61, "lower_mark_eV": -5.5, "upper_mark_eV": -1.1}}, "shares_within_0.3_eV_of_the_valence_band_top_percent": {"Ni 3d": 55, "Se 4p": 43, "the rest": 2}, "shares_within_0.3_eV_of_the_conduction_band_bottom_percent": {"Ni 3d": 47, "Se 4p": 40, "the rest": 13}, "shares_of_the_highest_filled_state_percent": {"Se 4p": 55, "Ni 3d": 45, "the rest": 1}, "shares_of_the_lowest_empty_state_percent": {"Ni 3d": 49, "Se 4p": 34, "the rest": 16}}, "structure": {"origin_choice": 2, "cell": {"a": 6.006, "b": 10.458, "c": 26.767}, "sites": [["K", "16g", 0.125, 0.125, 0.5497], ["Ni", "8a", 0.125, 0.125, 0.125], ["Ni", "16g", 0.125, 0.125, 0.3743], ["Se", "32h", 0.1204, 0.2917, 0.0675]], "relaxed_in": "r²SCAN", "starting_structure": "a calculated one from the Materials Project"}, "ground_state": {"method": "r²SCAN", "program": "our DFT code", "energy_above_hull_meV_per_atom": 0, "magnetic_order": "none"}, "notes_on_the_results": {"notes": ["The highest energy at which K 3p holds most of the states is −14.46 eV, with no empty range between that and the next filled states.", "The remaining notes are on the crystal's structure and ground state.", "At its size, the gap in r²SCAN is typically 20 to 40% too narrow, by our tests, and can be under half the real one."]}, "run_times": {"this_property": ["Our DFT code, r²SCAN single point with density of states (18 atoms, 6×6×6 k-mesh, 11×11×11 k-mesh for the density of states): 86 s on 16 vCPUs (AMD EPYC)."]}}